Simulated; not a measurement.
{"material": "amorphous Al₇₉P₂₁ oxide", "nominal_atomic_percent": {"Al": 29.15, "O": 63.1, "P": 7.75}, "how_its_cells_were_made": "The learned potential PET-MAD-S 1.6 cooled 6 melts of about 103 atoms (starting temperature 3100 to 3500 K) at 69 to 77 K/ps, with its pressure corrected to DFT's, to 45% of their starting temperature, and then to 300 K in a few ps. VASP, in r²SCAN+rVV10 without spin, then relaxed each glass's atoms and volume at 0 K. Springs kept the hot anions from pairing. So fast a quench leaves more disorder than a real glass has, and the composition may really crystallise or unmix.", "cell": "Number 4 of 6. One cell's values scatter about the glass's.", "atoms_in_the_cell": {"Al": 30, "O": 65, "P": 8}, "structure": {"method": "A learned potential's quench, last relaxed in r²SCAN+rVV10 by our DFT code.", "cubic_cell_side_angstrom": 10.626, "positions_angstrom": {"Al": [[1.85, 7.77, 2.83], [5.94, 5.53, 8.87], [10.03, 3.26, 9.87], [5.86, 3.0, 4.83], [1.36, 2.71, 1.65], [3.63, 5.97, 4.71], [0.3, 5.28, 5.52], [8.81, 5.54, 8.0], [7.41, 8.52, 5.35], [10.23, 10.54, 8.86], [4.5, 3.11, 7.37], [5.71, 5.93, 1.24], [7.91, 5.48, 3.71], [8.21, 4.82, 0.55], [10.09, 8.08, 6.98], [1.99, 3.76, 9.17], [7.79, 8.66, 8.04], [6.53, 5.79, 5.87], [1.86, 10.31, 0.49], [0.78, 10.22, 3.0], [3.37, 0.96, 9.35], [10.25, 2.91, 6.88], [5.22, 0.37, 1.07], [2.27, 9.08, 8.09], [5.02, 0.01, 7.01], [8.0, 1.65, 10.36], [4.56, 7.77, 7.15], [1.85, 8.19, 5.41], [4.95, 3.1, 10.33], [2.41, 3.48, 5.8]], "O": [[5.21, 2.98, 3.15], [9.77, 5.49, 3.85], [9.06, 4.8, 9.52], [0.44, 7.06, 5.94], [4.78, 10.44, 5.27], [2.16, 5.17, 5.16], [8.57, 9.97, 8.82], [4.54, 6.66, 8.66], [5.95, 1.82, 0.36], [4.3, 3.58, 5.58], [1.95, 9.95, 6.14], [2.5, 5.45, 9.6], [8.37, 0.44, 0.96], [6.84, 7.91, 9.49], [6.76, 0.38, 7.09], [1.89, 9.11, 1.75], [5.08, 0.13, 2.8], [6.93, 4.44, 4.79], [6.55, 1.38, 4.45], [9.69, 1.54, 9.5], [2.59, 7.98, 9.58], [4.88, 6.38, 5.91], [0.61, 3.46, 5.55], [0.98, 3.41, 0.1], [0.44, 9.09, 8.01], [8.44, 8.6, 0.68], [0.93, 8.73, 3.99], [8.77, 8.97, 6.28], [8.63, 2.12, 6.74], [2.87, 3.29, 2.4], [4.12, 6.65, 0.48], [2.81, 3.63, 7.56], [4.33, 1.37, 7.91], [4.77, 4.25, 1.08], [0.39, 1.13, 6.9], [3.66, 0.17, 0.3], [8.99, 7.26, 8.07], [6.32, 7.6, 1.37], [9.66, 5.6, 1.35], [8.61, 3.11, 0.54], [9.8, 9.72, 2.42], [1.27, 0.95, 1.72], [4.16, 9.43, 7.93], [7.03, 5.55, 7.53], [1.17, 6.18, 2.47], [7.48, 6.85, 4.78], [0.4, 3.47, 8.37], [3.27, 2.61, 9.98], [4.3, 5.33, 3.15], [0.64, 0.66, 4.41], [6.24, 2.74, 6.68], [1.88, 0.02, 9.25], [5.17, 3.96, 8.82], [0.31, 3.77, 2.61], [9.56, 4.82, 6.63], [7.22, 2.12, 8.83], [6.65, 5.4, 10.43], [2.79, 7.75, 6.86], [6.22, 9.82, 0.28], [3.04, 7.51, 4.13], [6.33, 8.33, 6.85], [7.21, 5.26, 2.15], [6.8, 9.54, 4.1], [2.53, 1.67, 5.64], [10.52, 9.91, 0.04]], "P": [[3.35, 6.68, 9.79], [6.89, 8.48, 0.28], [7.3, 1.8, 7.35], [4.23, 3.91, 2.51], [10.58, 5.24, 2.49], [9.3, 9.89, 1.01], [1.35, 0.71, 5.76], [5.81, 0.08, 4.14]]}}, "density": {"method": "The volume that VASP's r²SCAN+rVV10 gave after the learned potential's quench.", "known_error": "It was 4% from the measured density (root mean square) in 45 oxide glasses and dense films.", "g_per_cm3": 2.9}, "thermal_conductivity": {"method": "Calculated by the harmonic theory of Allen and Feldman, in r²SCAN+rVV10 without spin, by our plane-wave PAW DFT code. That relaxed the cell's atoms again at its volume, to 0.003 eV/Å, and found its force constants by perturbation theory, at 500 eV and Γ. They were interpolated to 4×4×4 wavevectors, with the long-ranged forces of the Born charges. A mode's diffusivity sums its couplings to the others by the heat flux, and we gave that sum's delta function a Gaussian's standard deviation of 1.5 meV, which is four spacings of the lower half of the modes. The modes have Bose–Einstein statistics, and the structure is frozen at every temperature. Anharmonicity, the long free paths of sound waves, any electrons' heat and a film's interfaces are left out.", "known_error": "It usually reads low, and it failed its check on films. For about 55 bulk oxide glasses at room temperature, it gave a median 0.8 of the measured value, and 0.65 to 1.1 for eight in ten. About a quarter of those were measured as diffusivities, which we multiplied by our own heat capacities. For 19 oxide and nitride films the median was 0.8 too, but that range was 0.5 to 1.6, and it predicted the changes between one laboratory's films no better than assuming none. In–Zn and In–Ga–Zn oxides read 0.45 to 0.75, and no oxide of Hf or Zr could be checked. Other temperatures are nearly unchecked, and the cold values can be much lower still, as Si₃N₄'s was at 100 K.", "at_300_k_w_per_m_k": 1.18, "along_x_y_and_z_at_300_k_w_per_m_k": [1.18, 1.16, 1.22], "by_temperature_w_per_m_k": {"100 K": 0.477, "150 K": 0.736, "200 K": 0.933, "250 K": 1.08, "300 K": 1.18, "400 K": 1.32, "500 K": 1.4, "600 K": 1.45}}, "dielectric_response": {"method": "Perturbation theory in r²SCAN+rVV10 by our DFT code, on a shifted 2×2×2 mesh, with the ions' part from the harmonic modes at Γ. One soft mode can dominate that part in a cell.", "known_error": "These weren't themselves checked against measurements. In 356 oxide cells both constants were a median 2% above those of a method in VASP, whose static constant erred by about 25% against measured oxides. That one was 1.6 to 1.8 times too high for five of nine films with much La or Zr, and only 0.4 to 0.6 of the four highest measured constants, those of Nb₂O₅, SrTa₂O₆, LaLuO₃ and a bismuth borate.", "electronic_dielectric_constant": 2.57, "static_dielectric_constant": 6.67, "mean_born_charges_e": {"Al": 2.78, "O": -1.72, "P": 3.53}}, "run_times": ["r²SCAN+rVV10 relaxation, perturbation theory with a field and Allen–Feldman sums in our DFT code (103 atoms): 402 s on 16 vCPUs (Intel Xeon)."]}